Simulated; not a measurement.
{"formula": "BaP4Te2", "space_group": "Pnma", "property": "effective masses", "method": {"name": "r²SCAN+rVV10 without spin–orbit coupling or phonons, as the bare bands' conductivity masses, averaged over each edge's carriers at 300 K", "program": "The DFT code and BoltzTraP2 26.3.1", "known_error": "In our tests against HSE06 with spin–orbit coupling, r²SCAN's mean masses were 8% off for the electrons of 12 semiconductors and 13% off for the holes of nine, which were mostly too light."}, "notes": ["A carrier's mass is the harmonic mean over directions.", "The distance to the next band is the least at one k-point, among the states within 0.1 eV of the edge.", "Spin–orbit coupling on its heavy atoms can change the masses markedly.", "Coordinates of k are in the reciprocal axes of the conventional cell.", "The remaining notes are on the crystal's structure and ground state.", "The gap in r²SCAN+rVV10 is typically 20 to 30% too narrow, by our tests."], "values": {"electron_mass_mₑ": 0.59, "electron_masses_by_direction_mₑ": {"along c": 0.42, "along b": 0.61, "along a": 0.94}, "electron_density_of_states_mass_mₑ": 0.59, "effective_density_of_conduction_states_at_300_K_per_cm3": 1.2e+19, "conduction_bottom_at": "Γ", "distance_to_the_next_conduction_band_eV": 0.02, "hole_mass_mₑ": 0.71, "hole_masses_by_direction_mₑ": {"along c": 0.46, "along a": 0.55, "along b": 4.3}, "hole_density_of_states_mass_mₑ": 2.0, "effective_density_of_valence_states_at_300_K_per_cm3": 7.4e+19, "valence_top_at": "near k = (0, 0.06, 0.21)", "distance_to_the_next_valence_band_eV": 0.03}, "structure": {"cell": {"a": 16.564, "b": 6.498, "c": 7.095}, "sites": [["Ba", "4c", 0.1621, 0.25, 0.1003], ["P", "4c", 0.0967, 0.25, 0.6659], ["P", "4c", 0.3785, 0.25, 0.1206], ["P", "8d", 0.0651, 0.0063, 0.4619], ["Te", "4c", 0.2473, 0.25, 0.5952], ["Te", "4c", 0.4373, 0.25, 0.4404]], "relaxed_in": "r²SCAN+rVV10", "starting_structure": "a measured one from the Crystallography Open Database"}, "ground_state": {"method": "r²SCAN+rVV10", "program": "dft", "energy_above_hull_meV_per_atom": 0, "magnetic_order": "none"}, "run_times": {"this_property": ["r²SCAN+rVV10 single point with band energies, 6 runs (28 atoms, 18 k-points): from 20 s (bands at 24 k-points) to 88 s (bands at 320 k-points) on 16 vCPUs, summing to 6.1 min.", "r²SCAN+rVV10 single point with band energies (28 atoms, 18 k-points, bands at 1 k-point): 21 s on 4 vCPUs (AMD EPYC).", "BoltzTraP2, band interpolation and Boltzmann transport (28 atoms, 8 bands, 623 irreducible k-points): 10 s on 4 vCPUs (AMD EPYC).", "Together these used 1.7 vCPU-hours."]}}